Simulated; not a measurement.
{"formula": "Sr2IrPd3Sb4", "space_group": "P-4m2", "property": "plasma frequency and Fermi velocity", "method": {"name": "r²SCAN", "program": "The DFT code and BoltzTraP2 26.3.1", "known_error": "In our tests on 28 metals, its plasma frequencies missed the measured ones by 13% in the median and were mostly too high, most of all in the magnets Fe and FeSn, at 1.7 and 2.6 times the measured."}, "notes": ["BoltzTraP2 interpolated the bands from 1470 irreducible k-points. The sums over the Fermi surface are at 300 K, without spin–orbit coupling. The plasma frequency is Drude's, unscreened. All electrons are taken to have one mean free path λ, which isn't calculated. Correlations that make electrons heavier are left out."], "values": {"plasma_frequency_eV": 3.88, "rms_fermi_velocity_1e5_m_per_s": 5.04, "resistivity_times_mean_free_path_1e-16_ohm_m2": 18.0, "lowest_plasma_frequency_eV": 1.53, "highest_plasma_frequency_eV": 4.63, "resistivity_times_mean_free_path_along_best_axis_1e-16_ohm_m2": 12.7, "resistivity_times_mean_free_path_along_worst_axis_1e-16_ohm_m2": 100}, "structure": {"cell": {"a": 4.654, "c": 10.717}, "sites": [["Sr", "2g", 0, 0.5, 0.2434], ["Ir", "1a", 0, 0, 0], ["Pd", "1b", 0.5, 0.5, 0], ["Pd", "2g", 0, 0.5, 0.6316], ["Sb", "1c", 0.5, 0.5, 0.5], ["Sb", "1d", 0, 0, 0.5], ["Sb", "2g", 0, 0.5, 0.8784]], "relaxed_in": "r²SCAN", "starting_structure": "a calculated one from the Alexandria database"}, "ground_state": {"method": "r²SCAN", "program": "dft", "energy_above_hull_meV_per_atom": 46, "magnetic_order": "none"}, "notes_on_the_results": {"notes": ["The plasma frequency is 4.63 eV in the ab plane and 1.53 along c, with a root mean square of 3.88. On their own k-mesh, these sums have 0.53 states per eV and atom at the Fermi level.", "The resistivity times λ is 12.7 × 10⁻¹⁶ Ω m² in the ab plane and 100 along c, with a harmonic mean of 18.0."]}, "run_times": {"this_property": ["r²SCAN single point with band energies (10 atoms, 196 k-points, bands at 40 k-points): 30 s on 4 vCPUs (AMD EPYC).", "r²SCAN single point with band energies, 9 runs (10 atoms, 196 k-points): from 18 s (bands at 98 k-points) to 43 s (bands at 320 k-points) on 16 vCPUs (AMD EPYC), summing to 5.0 min.", "BoltzTraP2, band interpolation and Boltzmann transport, 5 runs (10 atoms): from 4 s (5 bands, 40 irreducible k-points) to 21 s (6 bands, 1,470 irreducible k-points) on 4 vCPUs (AMD EPYC), summing to 43 s.", "Together these used 84 vCPU-minutes."]}}